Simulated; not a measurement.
{"formula": "SrB2S4", "space_group": "R-3", "property": "refractive index and optical absorption", "method": {"name": "r²SCAN by independent particles, moved to HSE06's gap, without excitons, local fields, phonons or spin–orbit coupling", "program": "dft", "known_error": "In our tests on 54 crystals with direct gaps over 1.2 eV, it missed the refractive index measured below the gap by 3% on average, while Abbe numbers were about a quarter too high, and absorption near the edge was often only half the measured."}, "notes": ["Local fields, which are strong in a molecule or a molecular ion, would lower the index most along its bonds, and can halve the birefringence.", "The onsets share the error of HSE06's gap. In our tests on 150 semiconductors to which it gave 1 to 4 eV, HSE06 missed the measured gap by 0.3 eV on average, and was up to about 1 eV too narrow in ionic ones.", "Coordinates of k are in the reciprocal axes of the conventional cell.", "The remaining notes are on the crystal's structure and ground state.", "A real form can lie above another if it is made at high pressure or temperature. DFT can also misrank two forms, as r²SCAN puts rutile above anatase, and hcp Co above bcc.", "The gap in r²SCAN is typically 20 to 30% too narrow, by our tests."], "structure": {"cell": {"a": 8.688, "c": 21.79}, "sites": [["Sr", "3a", 0, 0, 0], ["Sr", "6c", 0, 0, 0.1937], ["B", "18f", 0.0331, 0.2158, 0.5816], ["S", "18f", 0.0351, 0.2304, 0.4145], ["S", "18f", 0.0437, 0.28, 0.9073]], "relaxed_in": "r²SCAN", "starting_structure": "a measured one from the Crystallography Open Database"}, "values": {"refractive_index_at_long_wavelengths": 2.1, "electronic_permittivity": 4.42, "refractive_index_at_589_nm": 2.19, "refractive_index_at_589_nm_by_polarisation": {"across c": 2.33, "along c": 1.89}, "birefringence_at_long_wavelengths": 0.376, "birefringence_at_589_nm": 0.438, "abbe_number": 16, "onset_of_direct_absorption_at_1_per_μm_eV": 3.94, "onset_above_band_gap_eV": 0.0, "onset_of_direct_absorption_at_10_per_μm_eV": 4.07, "direct_absorption_at_589_nm_per_μm": 0, "efficiency_of_an_ideal_solar_cell_0.5_μm_thick_by_direct_absorption_percent": 0.1}, "ground_state": {"method": "r²SCAN", "program": "dft", "energy_above_hull_meV_per_atom": 13, "magnetic_order": "none"}, "notes_on_the_results": {"notes": ["Every transition is moved up by 0.62 eV, which makes the least direct gap 3.94 eV, as in HSE06. That is also its band gap.", "The transition across r²SCAN's least direct gap, at the zone-boundary point k = (0, 0.5, 1), is weak: its Kane energy 2|p|²/m is 0.76 eV, as a mean over polarisations (1.1 across c and 0.02 along c). The first transition at that point whose mean Kane energy is 1 eV or more lies 0.50 eV higher.", "Some polarisation reaches 1 per μm at 3.94 eV, and at 4.08 eV all of them do, a spread of 0.14 eV. By axis, it is first reached at 3.94 eV across c and 4.08 eV along c.", "Up to 11 eV, the mean ε₂, smoothed, has peaks of 6.4 at 4.5 eV and 6.5 at 8.1 eV.", "The remaining notes are on the crystal's structure and ground state.", "The crystal lies 13 meV per atom above another structure of this formula, a measured one (COD 4027828) in space group P2_1/c."]}, "run_times": {"this_property": ["HSE06 single point (21 atoms, 16 k-points): 17 s on 16 vCPUs (AMD EPYC).", "r²SCAN single point with independent-particle optics, 2 runs (21 atoms, 50 k-points): 34 s (1 k-point for the optics, 56 empty bands) and 9.0 min (104 empty bands) on 4 vCPUs.", "Together these used 43 vCPU-minutes."]}}